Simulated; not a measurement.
{"material": "amorphous Zr₆₄Al₃₆ oxide", "family": "amorphous high-κ oxides", "design": {"base": "Zr", "second": "Al", "second_percent": 36, "third": null, "third_percent": 0, "fourth": null, "fourth_percent": 0, "nitrogen": 0}, "nominal_atomic_percent": {"Al": 12.77, "O": 64.54, "Zr": 22.7}, "method": "One cell of this glass, which learned potentials quenched from the melt and DFT then relaxed. One cell's values scatter about the glass's. Springs kept the hot anions from pairing. So fast a quench leaves more disorder than a real glass has, and the composition may really crystallise or unmix. VASP then calculated the cells in r²SCAN+rVV10 at one k-point, without spin. A cell counts as relaxed if no force is over 0.15 eV/Å. A learned potential proposes how the ions follow a strain or a field, and directions in which it slides are pinned. That can leave one cell's modulus a fifth too high. The moduli are Voigt's averages, an upper bound. Neighbours are counted within 1.32 times the cation's usual distance to its three nearest anions, and their means are over the cations. The mean bond length averages each kind of bond's median. The formation energy is from the elements' crystals and molecules, whose runs had their own cutoff and k-meshes, with no correction. The electrons' responses are plain r²SCAN's. The spectrum is of independent electrons on a finer mesh, with the empty bands raised by HSE06's shift. Tauc's line is fitted where α is 30,000 to 200,000 per cm, and no gap is given where it ends well below the cells' lowest transitions. The index is at 633 nm, from ε∞ in a finite field, with that spectrum's dispersion.", "check_against_measurements": {"summary": "Against measurements on dense films and bulk glasses of oxides and oxynitrides, this method's mean error, and its root-mean-square error in a change, were: density 1% low and 5% (45 cases); Young's modulus 18% low and 21% (29 cases); index 1% high and 3% (34 cases); dielectric constant κ 3% low and 37% (76 cases); Tauc gap 13% low and 23% (31 cases, and 1 with no value). Over amorphous materials of all sorts, they were 1% high and 2% for 50 bond lengths, and 1% high and 13% for 53 coordination numbers. No formation energy or thermal conductivity was compared.", "properties": {"density": {"bar": "met", "least_change_taken_as_resolved": "12%"}, "Young's modulus": {"bar": "missed, with an error in a change of 21% (23% among films), against a bar of 11% and 64% for predicting no change", "least_change_taken_as_resolved": "26%"}, "refractive index": {"bar": "missed, with an error in a change of 4.1% among films, against a bar of 3.5% and 19% for predicting no change", "least_change_taken_as_resolved": "7%"}, "dielectric constant κ": {"bar": "missed, with an error in a change of 37% (45% among films), against a bar of 15% and 90% for predicting no change", "least_change_taken_as_resolved": "57%"}, "Tauc gap": {"bar": "missed, with an error in a change of 23%, against a bar of 9% and 39% for predicting no change", "least_change_taken_as_resolved": "26%"}, "mean bond length": {"bar": "missed, with an error in a change of 2.7% among films, against a bar of 2% and 22% for predicting no change", "least_change_taken_as_resolved": "4%"}, "mean coordination number": {"bar": "missed, with an error in a change of 13% (15% among films), against a bar of 10% and 69% for predicting no change", "least_change_taken_as_resolved": "17%"}}}, "known_limit": "In the comparison with measurements, five of nine films with much La or Zr had a calculated κ of 1.6 to 1.8 times the measured one, though two of LaLuO₃ had a third too little. So a rise in κ that comes from adding either may not be real.", "atoms_in_the_cell": {"Al": 14, "O": 67, "Zr": 23}, "density_g_per_cm3": 4.844, "youngs_modulus_gpa": 134.955, "mean_coordination": 5.865, "mean_bond_length_angstrom": 2.037, "formation_energy_ev_per_atom": -3.517, "bulk_modulus_gpa": 133.494, "shear_modulus_gpa": 50.678, "failures": [], "structure_from_the_learned_potential": {"cubic_cell_side_angstrom": 10.673, "positions_angstrom": {"Al": [[10.328, 1.572, 4.278], [3.673, 10.562, 3.808], [1.746, 8.685, 8.547], [8.775, 1.75, 2.106], [1.1, 9.461, 5.487], [8.199, 5.743, 2.661], [0.412, 5.706, 9.177], [3.284, 5.918, 8.116], [6.001, 4.393, 9.538], [4.469, 1.453, 5.781], [8.802, 4.252, 8.959], [6.18, 9.102, 2.551], [4.136, 10.355, 0.925], [1.283, 0.172, 2.486]], "O": [[8.614, 8.842, 6.628], [9.615, 4.914, 3.421], [0.786, 0.697, 0.832], [4.321, 5.279, 9.467], [6.162, 4.244, 7.763], [4.74, 1.812, 7.533], [6.39, 8.409, 9.535], [1.772, 4.913, 8.374], [8.801, 8.631, 1.158], [0.972, 8.901, 10.162], [8.414, 7.232, 3.503], [2.9, 2.375, 5.591], [3.08, 0.329, 2.125], [3.516, 4.69, 6.765], [7.508, 3.285, 9.65], [7.189, 4.216, 5.259], [1.199, 1.785, 3.379], [9.907, 2.93, 1.347], [8.91, 8.911, 9.243], [4.493, 1.588, 3.864], [0.585, 9.554, 7.273], [0.998, 6.59, 2.594], [10.368, 4.091, 9.748], [6.728, 0.732, 8.922], [3.446, 6.82, 4.065], [5.846, 10.388, 1.405], [10.626, 2.7, 5.731], [0.898, 6.117, 0.137], [8.906, 5.886, 1.053], [3.046, 7.417, 9.182], [0.6, 9.137, 1.944], [1.756, 3.801, 1.564], [2.872, 10.036, 8.4], [7.012, 2.209, 2.048], [8.762, 2.436, 3.932], [4.471, 0.731, 10.288], [8.801, 3.502, 7.37], [3.641, 8.716, 0.674], [8.411, 0.765, 7.142], [8.421, 0.736, 0.594], [3.638, 6.184, 1.156], [8.435, 6.326, 6.054], [6.567, 5.936, 10.225], [1.868, 4.491, 4.462], [9.804, 0.355, 2.857], [10.235, 0.852, 9.284], [6.104, 8.991, 6.521], [0.246, 5.53, 6.081], [2.512, 2.564, 10.112], [6.25, 1.863, 5.609], [0.698, 7.209, 8.26], [4.248, 3.894, 2.215], [10.581, 0.157, 5.31], [4.748, 4.265, 4.461], [10.617, 8.111, 4.856], [6.696, 4.905, 2.761], [3.91, 10.431, 5.647], [1.965, 9.942, 4.003], [5.217, 3.171, 10.569], [4.788, 9.179, 3.648], [2.232, 8.04, 5.957], [9.154, 6.063, 8.871], [4.534, 6.865, 7.09], [5.808, 6.837, 4.794], [1.401, 2.061, 7.88], [7.535, 9.475, 3.683], [5.964, 7.486, 1.748]], "Zr": [[9.505, 8.919, 3.07], [7.428, 7.977, 5.216], [6.345, 2.973, 3.808], [2.849, 3.004, 3.549], [7.004, 2.252, 7.483], [1.708, 3.727, 6.565], [6.453, 1.433, 0.195], [10.425, 0.893, 7.217], [7.339, 9.66, 8.064], [3.448, 4.124, 0.391], [0.012, 4.847, 1.629], [9.985, 10.044, 0.088], [9.182, 4.285, 5.395], [3.296, 1.187, 8.708], [4.832, 7.268, 10.346], [0.533, 2.291, 10.378], [9.996, 7.393, 6.872], [1.823, 7.726, 0.946], [4.257, 8.328, 5.603], [8.103, 7.288, 10.355], [5.405, 5.188, 6.14], [1.514, 6.507, 4.517], [4.889, 5.904, 2.874]]}}, "structure_relaxed_by_dft": {"cubic_cell_side_angstrom": 10.674, "positions_angstrom": {"Al": [[10.33, 1.567, 4.274], [3.673, 10.557, 3.807], [1.735, 8.688, 8.552], [8.772, 1.749, 2.106], [1.099, 9.457, 5.498], [8.196, 5.748, 2.655], [0.417, 5.708, 9.189], [3.285, 5.923, 8.105], [6.0, 4.397, 9.546], [4.461, 1.452, 5.776], [8.801, 4.255, 8.969], [6.187, 9.102, 2.548], [4.152, 10.352, 0.915], [1.292, 0.164, 2.488]], "O": [[8.61, 8.835, 6.629], [9.604, 4.914, 3.422], [0.795, 0.691, 0.83], [4.319, 5.287, 9.458], [6.162, 4.249, 7.773], [4.744, 1.819, 7.528], [6.389, 8.417, 9.532], [1.774, 4.918, 8.377], [8.829, 8.616, 1.16], [0.969, 8.889, 10.174], [8.423, 7.232, 3.501], [2.907, 2.392, 5.588], [3.087, 0.305, 2.12], [3.516, 4.702, 6.753], [7.506, 3.294, 9.668], [7.181, 4.169, 5.296], [1.207, 1.776, 3.383], [9.913, 2.927, 1.356], [8.904, 8.92, 9.251], [4.479, 1.583, 3.856], [0.582, 9.558, 7.28], [0.985, 6.599, 2.6], [10.368, 4.103, 9.767], [6.734, 0.751, 8.908], [3.446, 6.817, 4.065], [5.861, 10.383, 1.397], [10.624, 2.701, 5.724], [0.925, 6.104, 0.144], [8.904, 5.887, 1.046], [3.039, 7.423, 9.16], [0.616, 9.142, 1.958], [1.756, 3.8, 1.574], [2.856, 10.049, 8.42], [7.007, 2.211, 2.042], [8.765, 2.432, 3.923], [4.478, 0.741, 10.288], [8.811, 3.505, 7.383], [3.653, 8.716, 0.655], [8.414, 0.766, 7.122], [8.43, 0.74, 0.592], [3.643, 6.197, 1.153], [8.413, 6.315, 6.044], [6.56, 5.943, 10.223], [1.853, 4.494, 4.46], [9.805, 0.35, 2.856], [10.236, 0.857, 9.283], [6.099, 8.987, 6.529], [0.233, 5.533, 6.089], [2.51, 2.573, 10.114], [6.242, 1.83, 5.594], [0.679, 7.214, 8.278], [4.248, 3.906, 2.211], [10.59, 0.157, 5.314], [4.748, 4.26, 4.459], [10.621, 8.11, 4.865], [6.705, 4.899, 2.786], [3.908, 10.43, 5.651], [1.967, 9.941, 4.015], [5.201, 3.181, 10.569], [4.799, 9.176, 3.651], [2.23, 8.037, 5.974], [9.154, 6.064, 8.868], [4.55, 6.865, 7.098], [5.812, 6.828, 4.794], [1.405, 2.068, 7.874], [7.542, 9.467, 3.679], [5.988, 7.482, 1.758]], "Zr": [[9.524, 8.909, 3.078], [7.428, 7.984, 5.21], [6.334, 2.961, 3.802], [2.847, 3.02, 3.541], [6.999, 2.256, 7.454], [1.707, 3.734, 6.575], [6.455, 1.447, 0.181], [10.425, 0.901, 7.214], [7.332, 9.666, 8.062], [3.438, 4.139, 0.383], [0.01, 4.845, 1.632], [9.989, 10.047, 0.09], [9.175, 4.279, 5.391], [3.299, 1.2, 8.709], [4.829, 7.271, 10.318], [0.53, 2.29, 10.388], [9.982, 7.375, 6.88], [1.833, 7.727, 0.952], [4.259, 8.33, 5.612], [8.1, 7.299, 10.357], [5.412, 5.187, 6.139], [1.514, 6.51, 4.524], [4.894, 5.911, 2.873]]}}, "run_times": ["melt and quench on the learned potential PET-MAD-S 1.6 (with VASP's single points, to correct its pressure), 6 runs (96 to 104 atoms): 3,636 to 10,516 s each on 4 vCPUs (AMD EPYC, Intel Xeon).", "r²SCAN+rVV10 relaxation in VASP, 6 runs (96 to 104 atoms): 202 to 624 s each on 16 vCPUs (AMD EPYC, Intel Xeon).", "r²SCAN response to a field in VASP, 4 runs (96 to 104 atoms): 701 to 1,647 s each on 16 vCPUs (AMD EPYC, Intel Xeon).", "r²SCAN+rVV10 force constants in VASP, 4 runs (96 to 104 atoms): 539 to 858 s each on 16 vCPUs (AMD EPYC).", "r²SCAN+rVV10 elastic constants in VASP, 6 runs (96 to 104 atoms): 562 to 1,683 s each on 16 vCPUs (AMD EPYC, Intel Xeon).", "HSE06 levels in VASP, 4 runs (96 to 104 atoms): 289 to 324 s each on 16 vCPUs (AMD EPYC).", "r²SCAN optical spectrum in VASP, 4 runs (96 to 104 atoms): 446 to 859 s each on 16 vCPUs (AMD EPYC, Intel Xeon)."]}